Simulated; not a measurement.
{"formula": "Zr3Cu3Zn8", "space_group": "Immm", "property": "electric field gradients and quadrupole couplings", "method": {"name": "r²SCAN", "program": "dft", "known_error": "In our tests on 74 crystals, 83 quadrupole couplings of various elements lay typically 10% from the measured ones, and within 25% four times in five, though small ones can be far off."}, "notes": ["The gradients are for atoms at rest. Vzz is the tensor's principal value of largest size. A coupling is the size of eQVzz/h, for the isotope's tabulated quadrupole moment Q (Stone, IAEA, INDC(NDS)-0833, 2021). A site's number counts its element's sites in the structure's order."], "caution": "Some of these results are doubtful; see the notes after them.", "values": {"sites": {"Zr1": {"Vzz_1e21_V_per_m2": -12.9, "asymmetry": 0.41, "isotope": "91Zr", "quadrupole_coupling_size_MHz": 54.7, "highest_NQR_line_MHz": 15.9}, "Zr2": {"Vzz_1e21_V_per_m2": -7.31, "asymmetry": 0.72, "isotope": "91Zr", "quadrupole_coupling_size_MHz": 31.1, "highest_NQR_line_MHz": 8.62}, "Cu1": {"Vzz_1e21_V_per_m2": -2.8, "asymmetry": 0.59, "Vzz_axis": "along a", "isotope": "63Cu", "quadrupole_coupling_size_MHz": 14.9, "highest_NQR_line_MHz": 7.87}, "Cu2": {"Vzz_1e21_V_per_m2": -0.58, "asymmetry": 0.83, "Vzz_axis": "along c", "isotope": "63Cu", "quadrupole_coupling_size_MHz": 3.06, "highest_NQR_line_MHz": 1.7}, "Zn1": {"Vzz_1e21_V_per_m2": 2.64, "asymmetry": 0.18, "isotope": "67Zn", "quadrupole_coupling_size_MHz": 7.8, "highest_NQR_line_MHz": 2.33}, "Zn2": {"Vzz_1e21_V_per_m2": 3.31, "asymmetry": 0.06, "isotope": "67Zn", "quadrupole_coupling_size_MHz": 9.77, "highest_NQR_line_MHz": 2.93}}}, "structure": {"cell": {"a": 4.187, "b": 8.549, "c": 11.924}, "sites": [["Zr", "2a", 0, 0, 0], ["Zr", "4i", 0, 0, 0.2896], ["Cu", "2d", 0.5, 0, 0.5], ["Cu", "4h", 0, 0.1602, 0.5], ["Zn", "8l", 0, 0.2872, 0.1356], ["Zn", "8l", 0, 0.3597, 0.3503]], "relaxed_in": "r²SCAN", "starting_structure": "a calculated one from the Alexandria database"}, "ground_state": {"method": "r²SCAN", "program": "dft", "energy_above_hull_meV_per_atom": 43, "magnetic_order": "none"}, "notes_on_the_results": {"notes": ["At Cu2, a coarser mesh of k-points changes the gradient by 5%.", "By Löwdin's projections, Cu1's d orbitals hold 9.78 electrons, and dxy + dx²−y² − (dxz + dyz)/2 − dz² is 0.00, with z along the axis of Vzz; Cu2's d orbitals hold 9.75 electrons, and dxy + dx²−y² − (dxz + dyz)/2 − dz² is +0.03, with z along the axis of Vzz. These counts move charge from anions to cations, so they compare only between sites with like neighbours, and to about 0.03 electron. A positive imbalance makes Vzz more positive, but uneven p orbitals, which aren't counted, often outweigh it.", "At Zr1, Zr2, Zn1 and Zn2, a coarser mesh of k-points may change the gradient by up to a quarter, or by 0.04 × 10²¹ V/m² where it is small.", "Where the asymmetry is near 1, Vzz's sign and axis say little."]}, "run_times": {"this_property": ["r²SCAN single point with electric field gradients, 2 runs (14 atoms): 11 s (432 k-points) and 19 s (864 k-points) on 16 vCPUs (AMD EPYC).", "r²SCAN single point (14 atoms, 432 k-points): 14 s on 16 vCPUs (AMD EPYC).", "Together these used 12 vCPU-minutes."]}}